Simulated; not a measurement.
{"formula": "SrMg2CrN4", "space_group": "Pmn2_1", "property": "band gap", "method": {"name": "HSE06, without phonons or spin–orbit coupling, but for the values that name the coupling", "program": "dft", "known_error": "In our tests on eight compounds of Cr, Fe, Co or Ni without moments, HSE06's gap was always wider than the measured one, by 0.5 to 2.3 eV, about as much as it lay above plain r²SCAN's."}, "notes": ["HSE06's band edges were sought on its k-mesh, at points where the ground state's bands lie at or near their edges, and where its own levels pointed to a narrower gap. So a place that symmetry doesn't fix is usually taken from those bands, and is only rough.", "Coordinates of k are in the reciprocal axes of the conventional cell."], "values": {"band_gap_eV": 2.73, "gap_type": "indirect", "valence_top_at": "zone-boundary point k = (0, 0.5, 0)", "conduction_bottom_at": "near k = (0.46, 0.37, 0.47)", "least_direct_gap_eV": 2.89, "least_direct_gap_at": "zone-boundary point k = (0, 0.5, 0)", "band_gap_with_spin_orbit_eV": 2.72}, "structure": {"cell": {"a": 7.235, "b": 5.597, "c": 5.391}, "sites": [["Sr", "2a", 0, 0.1592, 0], ["Mg", "4b", 0.2433, 0.333, 0.4862], ["Cr", "2a", 0, 0.8011, 0.4772], ["N", "2a", 0, 0.1175, 0.512], ["N", "2a", 0, 0.739, 0.1604], ["N", "4b", 0.1924, 0.6755, 0.6116]], "relaxed_in": "r²SCAN", "starting_structure": "a calculated one from the Alexandria database"}, "ground_state": {"method": "r²SCAN", "program": "dft", "energy_above_hull_meV_per_atom": 43, "band_gap_eV": 1.87, "magnetic_order": "none"}, "notes_on_the_results": {"notes": ["The gap with spin–orbit coupling is HSE06's, less the 0.01 eV that the coupling takes from the gap in r²SCAN on this structure."]}, "run_times": {"this_property": ["HSE06 single point with band energies (16 atoms, 54 k-points, bands at 10 k-points): 43 s on 16 vCPUs (AMD EPYC).", "r²SCAN+SOC single point with band energies (16 atoms, 48 k-points, with a search for the band edges over many further k-points): 41 s on 16 vCPUs (AMD EPYC).", "Together these used 22 vCPU-minutes.", "Of these, the runs added for a study of the band edges with spin–orbit coupling (methods run: r²SCAN+SOC) used 11 vCPU-minutes.", "A calculation may also rest on runs that weren't added for it."]}}